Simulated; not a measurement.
{"material": "perovskite BaTiO₃, as a (110) film at +2% biaxial strain", "wanted": "its permittivity, soft modes and gap, as a capacitor's dielectric", "series": ["perovskite ATiO₃, as a (110) film at +2% biaxial strain: A changes", "perovskite BaTiO₃, as a (hkl) film at +2% biaxial strain: the film's plane changes", "perovskite BaTiO₃, as a (110) film under biaxial strain: the strain changes", "perovskite BaMO₃, as a (110) film at +2% biaxial strain: M changes"], "method": "Plane-wave PAW DFT in VASP 6.6.1 (a patched build, r10), at 0 K and without spin, in a neutral periodic cell, Ba₄Ti₄O₁₂. It has a cutoff of 600 eV, mostly the GW potentials, a correction for Pulay stress, and 16 k-points, moved a quarter of a step off Γ. The learned potential PET-MAD searched for distortions from 34 shaken starts, in 2 orientations, and PBEsol relaxed its lowest 3 minima and went on from the lowest. Each functional relaxed the atoms and the lattice itself, and went on downhill wherever a vibration at Γ was unstable, alone or with a strain, whose stiffness was taken from the learned potential. So only distortions with this cell's period were tried. The film is a bulk cell with no surfaces, which can stretch and shear out of its plane. Its strain is counted from the stress-free cell's lattice in the same functional, made cubic at its own volume, and is positive in tension. Force constants are by central differences: along all 57 directions in PBEsol, and along the soft and polar ones (10 in r²SCAN+rVV10 and 8 in the LDA) in the others, with PBEsol's between the rest. Optical permittivities and Born charges are by perturbation theory, which VASP doesn't have for meta-GGAs. So each permittivity that is labelled r²SCAN+rVV10 has that functional's structure and forces, but PBEsol's optical part and Born charges on that structure. For fields of 1 MV/cm, the atoms are relaxed at fixed strain under the field's forces on their zero-field Born charges, with the symmetry that the field leaves. Gaps are on a finer mesh through Γ. A hybrid's is for the r²SCAN+rVV10 structure, as PBEsol's gap there plus the hybrid's change from it on a coarse mesh. The dielectric-dependent hybrid is PBE0 with its share of exact exchange set to 1 over PBEsol's mean optical permittivity there. G₀W₀'s gap is likewise PBEsol's plus its change, from PBEsol's orbitals in the primitive cell, with full-frequency screening and the basis extrapolated from cutoffs of 250 and 400 eV.", "definitions": "Permittivities are relative and at fixed strain, for one domain with classical ions at 0 K, and have no part from moving walls, hopping defects or carriers. a, b and c are the conventional axes of the ideal perovskite structure, as this cell deforms them. Where it shears them, values along a, b and c are along the three perpendicular directions that lie nearest to them. A mean is a third of the trace. A numerical range is for every force constant being 0.1 eV/Å² stiffer or softer, and a permittivity is given as over a value where a direction that carries a dipole is too flat to resolve. The permittivity between two fields is the change in electric displacement over the change in field, each applied to the relaxed cell. An axis's soft mode is the lowest transverse vibration that gives at least a tenth of the ions' permittivity along it, or else the one that gives most. Where several give about a tenth, a slight change in the forces can change which that is. Even with no strain, a film's plane can split equal vibrations, and so their share. A negative frequency is an imaginary one. A polar distortion is one that allows a polarisation which the ions on their ideal sites wouldn't, and may be only a dopant's off-centring. Shifts are from the nearest ideal sites, less the anions' mean shift. Their polarisation has no part from the electrons, and includes that of the atoms that move around a dopant or vacancy, which isn't ferroelectricity. Space groups hold within 0.012 Å, and coordinations are Hoppe's effective ones. A cell's framework is the bonds of the cations on Ti's sites, up to 1.3 times each one's mean length. The cell counts as its phase while it keeps most of the ideal framework's bonds, gains few others, and keeps roughly its shape, so it may be tilted, distorted, or rebuilt around a dopant.", "known_errors": ["Against measurements, where the first method is judged by marks that were set beforehand. In these checks alone, a cell with any polar distortion counts as having a 1/ε of 0, since none of the measured crystals is ferroelectric.", "1/ε of titanates and KTaO₃ at room temperature, in r²SCAN+rVV10, PBEsol and the LDA: 5 values are off by a mean 46%, 61% and 32%, or with signs −43%, −61% and −12% (mark 20%). That misses. Scored again afterwards, with each polar cell's own permittivity: 5 values are off by a mean 36%, 42% and 32%, or with signs −33%, −41% and −12%.", "1/ε of rutile, titanates and BaZrO₃ under 50 K, in r²SCAN+rVV10, PBEsol and the LDA: 6 values are off by a mean 32%, 49% and 31%, or with signs −27%, −49% and −2.7% (mark 20%). That misses.", "1/ε between undoped oxides or their axes, in r²SCAN+rVV10, PBEsol and the LDA: 20 changes are off by 23%, 24% and 26% of their mean size (mark 50%); the sign is right in 20, 20 and 20 of 20 (mark 80%). That passes. Scored again afterwards, with each polar cell's own permittivity: 20 changes are off by 24%, 26% and 26% of their mean size; the sign is right in 20, 19 and 20 of 20.", "Whether a crystal, alloy or strained film is ferroelectric when cold, in r²SCAN+rVV10, PBEsol and the LDA: it's right in 17, 15 and 17 of 19 (mark 80%). That passes.", "Anatase's soft mode under strain, with no measurement on strained rutile, in r²SCAN+rVV10, PBEsol and the LDA: 3 changes are off by 113%, 121% and 62% of their mean size (mark 50%); the sign is right in 3, 3 and 3 of 3 (mark 100%). That misses.", "SrTiO₃'s permittivity between ±1 MV/cm at room temperature, from a fit that is probably extrapolated, and which of two directions in rutile a field lowers more, in r²SCAN+rVV10, PBEsol and the LDA: 1 value is off by 39%, 54% and 17%, or with signs 39%, 54% and 17% (mark 30%); the sign is right in 1, 1 and 1 of 1 (mark 100%). That misses.", "Undoped oxides' soft modes at room temperature, in r²SCAN+rVV10, PBEsol and the LDA: 11 values are off by a mean 17%, 27% and 15%, or with signs −14%, −27% and −9% (mark 15%). That misses.", "Lattice constants from rutile to RuO₂, IrO₂ and SnO₂, in r²SCAN+rVV10, PBEsol and the LDA: 6 changes are off by 10%, 17% and 16% of their mean size (mark 20%); the sign is right in 6, 6 and 6 of 6 (mark 100%). That passes.", "Undoped oxides' lattice constants at room temperature, in r²SCAN+rVV10, PBEsol and the LDA: 12 values are off by a mean 0.2%, 0.3% and 1.2%, or with signs −0.2%, −0.3% and −1.2% (mark 0.5%). That passes.", "Undoped oxides' optical permittivity, which for the first method is PBEsol's on its structure, in r²SCAN+rVV10, PBEsol and the LDA: 7 values are off by a mean 15%, 16% and 15%, or with signs 15%, 16% and 15% (mark 10%). That misses.", "Undoped oxides' gaps, mostly optical ones, in HSE06, the dielectric-dependent hybrid, r²SCAN+rVV10, PBEsol and the LDA: 18 values are off by a mean 8%, 6%, 29%, 42% and 40%, or with signs −2.6%, 3.0%, −29%, −42% and −40% (mark 10%); 11 changes are off by 38%, 20%, 38%, 48% and 43% of their mean size (mark 50%); the sign is right in 10, 11, 10, 9 and 10 of 11 (mark 80%). That passes.", "A ferroelectric cell's permittivity is that of one frozen domain. So a dopant or strain that makes it more polar can lower it here, and yet raise it at room temperature, by bringing the Curie point nearer. No such permittivity has a check against measurements.", "A finer k-mesh moved a soft mode's force constant by up to 0.1 eV/Å² in rutile, anatase and SrTiO₃, which is about 3% of a permittivity of 100, and 30% of one of 1,000. Equivalent axes can differ by as much. Four cases were repeated whole on finer meshes, which moved their gaps by under 1%.", "In the first 63 repeats in Quantum ESPRESSO, with other potentials, PBEsol's 1/ε differed by a median 3%. Soft crystals differed more: KTaO₃'s permittivity was about 330 here and 2,500 there, and BaO's 109 and 75.", "The learned potential slightly favours polar forms. Of the first 135 cells that were searched again from another seed, two ended lower, by 1 and 4 meV per formula unit. "], "doubts": ["Some of these results are doubtful; see the notes after them."], "static_permittivity_normal_to_the_film": {"r²SCAN+rVV10": 41.4, "PBEsol": 46.4, "LDA": 63.8}, "static_permittivity_along_a_b_c": {"r²SCAN+rVV10": [37.4, 37.4, 29.2], "PBEsol": [42.7, 42.7, 32.4], "LDA": [59.8, 59.8, 37.0]}, "mean_static_permittivity": {"r²SCAN+rVV10": 34.7, "PBEsol": 39.2, "LDA": 52.2}, "principal_static_permittivities": {"r²SCAN+rVV10": [20.9, 41.4, 41.7], "PBEsol": [23.9, 46.4, 47.4], "LDA": [29.0, 63.7, 63.8]}, "optical_permittivity_along_a_b_c": {"PBEsol on the r²SCAN+rVV10 structure": [5.7, 5.7, 5.51], "PBEsol": [5.77, 5.77, 5.57], "LDA": [6.04, 6.04, 5.77]}, "normal to the film": {"static_permittivity's_numerical_range": {"r²SCAN+rVV10": [40.8, 42.0], "PBEsol": [45.7, 47.2], "LDA": [62.4, 65.2]}, "permittivity_between_fields_of_±1_MV_per_cm": {"r²SCAN+rVV10": 41.6, "PBEsol": 47.4, "LDA": 68.6}, "polarisation_gained_in_each_field_uC_per_cm2": {"r²SCAN+rVV10": [3.6, 3.6], "PBEsol": [4.1, 4.11], "LDA": [5.99, 5.98]}, "energy_stored_in_each_field_J_per_cm3": {"r²SCAN+rVV10": [1.79, 1.8], "PBEsol": [2.07, 2.08], "LDA": [3.1, 3.09]}}, "soft_mode_along_a_b_c_per_cm": {"r²SCAN+rVV10": [155, 155, 166], "PBEsol": [143, 143, 143], "LDA": [151, 151, 151]}, "its_share_of_the_ions'_permittivity": {"r²SCAN+rVV10": [0.11, 0.11, 0.23], "PBEsol": [0.12, 0.12, 0.13], "LDA": [0.13, 0.13, 0.11]}, "the_cell's_lowest_and_highest_optical_vibration_per_cm": {"PBEsol": [86, 760]}, "gap_eV": {"r²SCAN+rVV10": 2.89, "PBEsol": 2.46, "LDA": 2.24, "HSE06": 4.02, "dielectric-dependent hybrid": 4.1, "G₀W₀": 4.51}, "dielectric-dependent_hybrid's_share_of_exact_exchange": 0.177, "space_group": {"r²SCAN+rVV10": "Cm, with a polar distortion", "PBEsol": "Cm, with a polar distortion", "LDA": "Cm, with a polar distortion"}, "a_b_c_A": {"r²SCAN+rVV10": [4.028, 4.028, 4.086], "PBEsol": [4.012, 4.011, 4.07], "LDA": [3.968, 3.969, 4.027]}, "angles_deg": {"r²SCAN+rVV10": [90.0, 90.0, 91.7], "PBEsol": [90.0, 90.0, 91.7], "LDA": [90.0, 90.0, 91.7]}, "volume_per_formula_unit_A3": {"r²SCAN+rVV10": 66.26, "PBEsol": 65.47, "LDA": 63.39}, "mean_polar_shift_of_Ti_along_a_b_c_A": {"r²SCAN+rVV10": [-0.125, 0.124, -0.156], "PBEsol": [-0.12, 0.119, -0.153], "LDA": [-0.094, 0.094, -0.136]}, "polarisation_of_the_ions'_shifts_by_formal_charges_uC_per_cm2": {"r²SCAN+rVV10": 29.1, "PBEsol": 28.9, "LDA": 24.9}, "mean_angle_at_the_anions_that_join_octahedra_deg": {"r²SCAN+rVV10": 170.4, "PBEsol": 170.5, "LDA": 171.9}, "as_a_film": {"normal_along_a_b_c": [0.71, 0.71, 0.0], "mean_stress_in_the_plane_GPa": {"r²SCAN+rVV10": 4.8, "PBEsol": 4.6, "LDA": 5.4}, "energy_over_the_stress-free_cell_meV_per_formula_unit": {"r²SCAN+rVV10": 39.7, "PBEsol": 37.8, "LDA": 43.8}}, "what_explains_them_in_r²SCAN+rVV10": {"by_element": {"Ba": {"mean_bond_A": 2.855, "shortest_bond_A": 2.775, "coordination": 11.8, "largest_shift_A": 0.13, "mean_PBEsol_born_charge_along_a_b_c_e": [2.78, 2.78, 2.82]}, "Ti": {"mean_bond_A": 1.934, "shortest_bond_A": 1.854, "coordination": 4.6, "largest_shift_A": 0.24, "mean_PBEsol_born_charge_along_a_b_c_e": [5.93, 5.93, 5.52]}, "O": {"largest_shift_A": 0.05, "mean_PBEsol_born_charge_along_a_b_c_e": [-2.9, -2.9, -2.78]}}, "framework's_bonds": {"ideal": 24, "lost": 0, "new": 0}, "valence_edge": {"over_the_mean_potential_at_the_oxygen_cores_eV": 122.08, "elements'_shares": {"O": 0.99}}, "conduction_edge": {"over_the_mean_potential_at_the_oxygen_cores_eV": 124.97, "elements'_shares": {"Ti": 0.88, "O": 0.1}}}, "changes": {"from": "perovskite BaTiO₃, as a (110) film at 0% biaxial strain", "1000 over the static permittivity normal to the film": {"r²SCAN+rVV10": -2.4, "PBEsol": -1.3, "LDA": 1.1, "methods_agree_on_the_sign": "no"}, "1000 over the mean static permittivity": {"r²SCAN+rVV10": 8.0, "PBEsol": 7.3, "LDA": 7.6, "methods_agree_on_the_sign": "yes"}, "the permittivity between fields of ±1 MV/cm normal to the film": {"r²SCAN+rVV10": 3.6, "PBEsol": 2.6, "LDA": -257.4, "methods_agree_on_the_sign": "no"}, "the gap, in eV": {"r²SCAN+rVV10": 0.13, "PBEsol": 0.14, "LDA": 0.11, "HSE06": 0.15, "dielectric-dependent hybrid": 0.21, "methods_agree_on_the_sign": "yes"}}, "r²SCAN+rVV10_structure": {"cell_A": [[4.028, -0.059, -4.086], [4.028, -0.059, 4.086], [0.115, -8.054, 0.0]], "fractional_positions": {"Ba": "0.0012 0.9914 0.4963; 0.0012 0.9914 0.9963; 0.5012 0.4914 0.4963; 0.5012 0.4914 0.9963", "Ti": "0.0026 0.4764 0.7395; 0.0026 0.4764 0.2395; 0.5026 0.9764 0.7395; 0.5026 0.9764 0.2395", "O": "0.0004 0.5076 0.5078; 0.0004 0.5076 0.0078; 0.2416 0.2632 0.7524; 0.5004 0.0076 0.5078; 0.2416 0.2632 0.2524; 0.5004 0.0076 0.0078; 0.2542 0.7614 0.7540; 0.2542 0.7614 0.2540; 0.7542 0.2614 0.7540; 0.7416 0.7632 0.7524; 0.7542 0.2614 0.2540; 0.7416 0.7632 0.2524"}}, "notes_on_the_results": {"doubts": ["In r²SCAN+rVV10, PBEsol and the LDA the cell is polar, so its permittivity may be a frozen ferroelectric's, and far from that at room temperature."]}, "run_times": ["a search with the learned potential PET-MAD, 2 runs (20 atoms): 81 to 109 s each on 16 vCPUs (AMD EPYC).", "PBEsol relaxation in VASP, 8 runs (20 atoms): 163 to 265 s each on 16 vCPUs (AMD EPYC, Intel Xeon).", "PBEsol forces on displaced atoms in VASP, 4 runs (20 atoms): 767 to 1,472 s each on 16 vCPUs (AMD EPYC).", "r²SCAN+rVV10 relaxation in VASP, 2 runs (20 atoms): 611 to 628 s each on 16 vCPUs (AMD EPYC, Intel Xeon).", "PBEsol permittivity and Born charges by perturbation theory in VASP, 3 runs (20 atoms): 787 to 1,120 s each on 16 vCPUs (Intel Xeon).", "r²SCAN+rVV10 forces on displaced atoms in VASP, 6 runs (20 atoms): 559 to 1,065 s each on 16 vCPUs (AMD EPYC, Intel Xeon).", "r²SCAN+rVV10 relaxation under constant forces in VASP, 2 runs (20 atoms): 910 to 1,132 s each on 16 vCPUs (AMD EPYC).", "r²SCAN+rVV10 levels on a fine mesh in VASP (20 atoms): 277 s on 16 vCPUs (AMD EPYC).", "PBEsol relaxation under constant forces in VASP, 2 runs (20 atoms): 320 to 323 s each on 16 vCPUs (AMD EPYC).", "PBEsol levels on a fine mesh in VASP, 3 runs (20 atoms): 167 to 291 s each on 16 vCPUs (AMD EPYC).", "LDA relaxation in VASP, 2 runs (20 atoms): 174 to 300 s each on 16 vCPUs (AMD EPYC, Intel Xeon).", "LDA forces on displaced atoms in VASP, 2 runs (20 atoms): 547 to 624 s each on 16 vCPUs (AMD EPYC, Intel Xeon).", "LDA permittivity and Born charges by perturbation theory in VASP (20 atoms): 803 s on 16 vCPUs (Intel Xeon).", "LDA relaxation under constant forces in VASP, 2 runs (20 atoms): 213 to 261 s each on 16 vCPUs (AMD EPYC, Intel Xeon).", "LDA levels on a fine mesh in VASP (20 atoms): 180 s on 16 vCPUs (AMD EPYC).", "HSE06 single point in VASP, 2 runs (20 atoms): 386 to 410 s each on 32 vCPUs (AMD EPYC).", "dielectric-dependent hybrid single point in VASP (20 atoms): 326 s on 32 vCPUs (Intel Xeon).", "PBEsol levels corrected by G₀W₀ in VASP (5 atoms): 1,420 s on 32 vCPUs (AMD EPYC)."]}